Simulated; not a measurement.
{"formula": "Zr2NbPt", "space_group": "P4/mmm", "property": "relaxed structure and formation energy", "method": {"name": "r²SCAN", "program": "dft", "known_error": "On alloys and other crystals with few anions or none in our tests, it missed measured formation enthalpies by 0.05 eV per atom and volumes by 1.5% on average. Its competing phases and elements may have used any of our builds. Put on one zero, their energies agreed within 0.13 meV per atom in nine of ten, but about one magnetic run in fifty ended in another state."}, "notes": ["A learned potential took the relaxation's first steps, and DFT finished it. No distortion of lower symmetry was looked for, except any that an order of spins or orbitals brings, so the crystal may be unstable against one.", "The values with spin–orbit coupling rest on a further run, with no atom moved. All the others leave it out.", "The hull is built from a list of measured and predicted phases of these elements, in the same method. Most of those were relaxed by a learned potential and then loosely by DFT, which in a few left the potential's cell as it was.", "In our tests the cohesive energies of 22 transition metals missed by 0.4 eV per atom on average, and a compound carries its elements' errors in proportion.", "The states at the Fermi level are averaged over about 0.1 eV.", "The formation energy is relative to ω-Zr (lower in r²SCAN than its usual form), bcc Nb and fcc Pt.", "Our list of phases has no other structure of this formula, so none was compared."], "structure": {"cell": {"a": 4.687, "c": 3.457}, "sites": [["Zr", "2e", 0, 0.5, 0.5], ["Nb", "1a", 0, 0, 0], ["Pt", "1c", 0.5, 0.5, 0]], "relaxed_in": "r²SCAN", "before_relaxation": {"source": "a calculated one from the Alexandria database", "space_group": "P4/mmm", "cell": {"a": 4.711, "c": 3.468}, "sites": [["Zr", "2e", 0, 0.5, 0.5], ["Nb", "1a", 0, 0, 0], ["Pt", "1c", 0.5, 0.5, 0]]}}, "values": {"formation_energy_eV_per_atom": -0.525, "energy_above_hull_meV_per_atom": 94, "cohesive_energy_eV_per_atom": 6.4, "band_gap_eV": 0.0, "states_at_fermi_level_per_eV_per_atom": 0.85, "unenhanced_sommerfeld_coefficient_mJ_per_K2_per_mol_of_atoms": 2.01, "density_g_per_cm3": 10.29, "volume_Å3_per_atom": 18.99, "magnetic_order": "none", "formation_energy_with_spin_orbit_eV_per_atom": -0.523, "band_gap_with_spin_orbit_eV": 0.0, "states_at_fermi_level_with_spin_orbit_per_eV_per_atom": 0.84, "dimensions_of_bonding": 3, "is_polar": false, "nearest_neighbours_Å": {"Zr–Nb": 2.91, "Zr–Pt": 2.91}, "neighbours": {"Zr": "4 Nb at 2.91 Å, 4 Pt at 2.91 Å and 6 Zr (4 at 3.31 and 2 at 3.46 Å)", "Nb": "8 Zr at 2.91 Å, 4 Pt at 3.31 Å and 2 Nb at 3.46 Å", "Pt": "8 Zr at 2.91 Å and 4 Nb at 3.31 Å"}, "shortest_distances_of_other_pairs_Å": {"Pt–Pt": 3.46}, "lowest_mixture_of_other_formulas": [{"formula": "Zr2Pt", "space_group": "I4/mcm", "share_of_atoms": 0.75, "formation_energy_eV_per_atom": -0.825, "structure_is_by_analogy": true}, {"formula": "Nb", "share_of_atoms": 0.25}], "energy_above_that_mixture_meV_per_atom": 94}, "notes_on_the_results": {"notes": ["No lower state came from starting with parallel or opposed spins. The first, coarse run had moments, which died in the relaxation."]}, "run_times": {"relaxation_and_ground_state": ["The learned potential PET-MAD, first guess at the structure, which DFT may not use (4 atoms): 8 s on 4 vCPUs (Intel Xeon).", "r²SCAN single point, 9 runs: from 4 s (4 atoms, 432 k-points, light settings) to 39 s (8 atoms, 216 k-points, spin-polarised, light settings) on 4 vCPUs (Intel Xeon), summing to 2.7 min.", "r²SCAN relaxation, 2 runs (4 atoms, 504 k-points, spin-polarised, 5 steps): 12 to 25 s each on 4 vCPUs (Intel Xeon).", "r²SCAN relaxation (4 atoms, 2,600 k-points, 4 steps): 10 s on 16 vCPUs (Intel Xeon).", "r²SCAN single point with band energies (4 atoms, 588 k-points, bands at 265 k-points): 19 s on 4 vCPUs (Intel Xeon).", "r²SCAN single point with density of states (4 atoms, 1,728 k-points): 24 s on 4 vCPUs (Intel Xeon).", "r²SCAN+SOC single point with density of states (4 atoms, 1,728 k-points): 20 s on 16 vCPUs (Intel Xeon).", "Together these used 25 vCPU-minutes."]}}